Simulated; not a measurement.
{"formula": "Ba3In(BO3)3", "space_group": "R-3", "property": "vacancy", "of": {"defect": "Ba vacancy", "charge": 0}, "method": {"name": "r²SCAN supercell, relaxed in a fixed cell", "program": "dft", "known_error": "In 25 pure metals the vacancy's energy was 0.3 eV from the measured one on average and up to 1.1 eV off, and five vacancies other than O's in compounds with a gap were 0.2 to 1.1 eV too low; no alloy or metallic compound was checked, and of magnetic compounds only two oxides, whose O vacancies were 0.3 and 0.9 eV too high."}, "notes": ["It is in a supercell of 128 atoms that repeats every 12.8 Å.", "In the compound the chemical potential of Ba is at most its element's, and wherever it is lower, the vacancy costs less by as much.", "Only the neutral defect was calculated, though in a crystal with a gap a charged one may cost less.", "The remaining notes are on the crystal's structure and ground state.", "The gap in r²SCAN is typically 20 to 30% too narrow, by our tests."], "caution": "Some of these results are doubtful; see the notes after them.", "structure": {"cell": {"a": 12.781, "c": 9.401}, "sites": [["Ba", "18f", 0.0388, 0.4701, 0.3055], ["In", "3a", 0, 0, 0], ["In", "3b", 0, 0, 0.5], ["B", "18f", 0.0553, 0.1864, 0.235], ["O", "18f", 0.0114, 0.2579, 0.1866], ["O", "18f", 0.032, 0.8834, 0.1451], ["O", "18f", 0.0496, 0.1621, 0.3799]], "relaxed_in": "r²SCAN", "starting_structure": "a calculated one from the Materials Project"}, "values": {"formation_energy_with_its_atom_put_in_its_element_eV": 9.73, "the_same_with_no_atom_moved_eV": 10.41, "element_as": "bcc Ba (space group Im-3m)", "change_of_net_moment_muB": 2.0}, "ground_state": {"method": "r²SCAN", "program": "dft", "energy_above_hull_meV_per_atom": 0, "magnetic_order": "none"}, "notes_on_the_results": {"notes": ["Relaxing moves the nearest atoms: 9 O by up to 0.23 Å outwards; 2 B by 0.01 Å outwards on average.", "The crystal's gap in r²SCAN is 4.36 eV, and the vacancy leaves 2.0 empty states about 0.1 eV above the valence band.", "Many real oxides, nitrides and halides trap a hole on one or two anions beside a cation's vacancy, and a functional without exact exchange tends to spread it. So such a vacancy's empty levels may lie much deeper in the gap, and nothing here shows that it is a shallow acceptor.", "A learned potential (PET-OMat) gave DFT its first guess, and found no other low minimum by pushing the atoms around this vacancy. Four further starting structures for DFT had a new bond between two of the vacancy's anions. Those gave no clearly lower form. Also relaxed: the same site from a starting structure with bonded anions, 1.64 eV higher (its largest move is O's 0.86 Å and its shortest new contact is O–O at 1.57 Å)."]}, "run_times": {"this_property": ["The learned potential PET-OMat, relaxations of a supercell with a vacancy (127 atoms, 1 defect position): 80 s on 16 vCPUs (Intel Xeon).", "r²SCAN relaxation in a fixed cell, 10 runs (4 k-points): from 41 s (127 atoms, 5 steps) to 2.0 min (127 atoms, spin-polarised, 7 steps) on 16 vCPUs (AMD EPYC), summing to 14 min.", "r²SCAN single point, 21 runs: from 8 s (32 atoms, 4×4×4 k-mesh) to 6.2 min (127 atoms, 16 k-points, spin-polarised) on 16 vCPUs (AMD EPYC), summing to 26 min.", "r²SCAN single point (32 atoms, 16 k-points): 13 s on 4 vCPUs (AMD EPYC).", "Together these used 11 vCPU-hours.", "Its runs, timed or not, include those on the perfect crystal, but not any shared ones behind its element's energy."]}}